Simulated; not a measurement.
{"formula": "V4MoSb4", "space_group": "I4/m", "property": "orbital make-up of the electronic states", "method": {"name": "r²SCAN, with Löwdin's projections of the states", "program": "our DFT code", "known_error": "In our tests on 61 crystals, our DFT code and VASP agreed within 0.05 eV on a centre and 1 point on a share nine times in ten, but another choice of orbitals often changes a share by 10 to 60% of itself, and typically moves a centre by 0.1 eV, or by 0.3 for an early metal's d and 0.7 for a metal's p."}, "notes": ["Our DFT code projects the states on free atoms' orbitals, made orthogonal by Löwdin's method, and our own script averages over energy, so counts and shares are approximate.", "A shell's centre is the mean energy of the middle 80% of its filled states, over all its element's atoms, and its marks are the means around their 10% and 90% points. Its count includes its share of the bonds, so a formally empty shell has one too.", "Energies are from the Fermi level, and states are counted down to −17 eV. A shell may have gaps between its marks, so its centre is a mean and needn't be a level. Weight in a distant band can pull a mark far out, and the centre too.", "Densities of states are of both spins, and are converged to about 5%, except beside narrow peaks and in dips. Those at the Fermi level are averaged over about 0.1 eV, so beside a steep edge they take in its tail.", "The rest of the states lies in shells that aren't named, such as most elements' outer s, or in no orbital, as between the atoms. Most metals' empty p shells aren't projected on, so their neighbours' counts and shares take in part of that weight.", "These states are calculated without spin–orbit coupling, which would split Sb 5p.", "The remaining notes are on the crystal's structure and ground state.", "r²SCAN can give a metal moments that are too large, or that the real one lacks, and can choose the wrong order."], "values": {"filled_shells": {"V 3d": {"electrons_per_atom": 4.0, "centre_eV": -1.62, "lower_mark_eV": -4.0, "upper_mark_eV": -0.3}, "Mo 4d": {"electrons_per_atom": 5.4, "centre_eV": -2.4, "lower_mark_eV": -4.4, "upper_mark_eV": -1.1}, "Sb 5s": {"electrons_per_atom": 1.7, "centre_eV": -9.58, "lower_mark_eV": -11.1, "upper_mark_eV": -4.9}, "Sb 5p": {"electrons_per_atom": 3.5, "centre_eV": -3.21, "lower_mark_eV": -5.6, "upper_mark_eV": -1.2}}, "states_at_the_fermi_level_per_eV_per_atom": 0.87, "mean_states_per_eV_per_atom_in_ranges_from_the_fermi_level": {"−1.5 to 0 eV": 0.84, "−0.3 to 0 eV": 0.87, "0 to 0.3 eV": 0.62, "0 to 1.5 eV": 0.73}, "shares_at_the_fermi_level_percent": {"V 3d": 80, "Sb 5p": 10, "Mo 4d": 5, "Sb 5s": 1, "the rest": 4}, "states_at_the_fermi_level_per_eV_per_atom_of_its_element": {"V 3d": 1.57, "Mo 4d": 0.42, "Sb 5s": 0.023, "Sb 5p": 0.19}}, "structure": {"cell": {"a": 10.113, "c": 3.444}, "sites": [["V", "8h", 0.3166, 0.3895, 0], ["Mo", "2a", 0, 0, 0], ["Sb", "8h", 0.067, 0.287, 0]], "relaxed_in": "r²SCAN", "starting_structure": "a calculated one, made by putting other elements into a structure from the Materials Project or the Crystallography Open Database and relaxing it with the learned potential PET-OMat"}, "ground_state": {"method": "r²SCAN", "program": "our DFT code", "energy_above_hull_meV_per_atom": 60, "magnetic_order": "antiferromagnetic"}, "notes_on_the_results": {"notes": ["Within 1.5 eV of the Fermi level the density of states, per eV and atom and averaged over about 0.1 eV, is highest (1.50) at +1.35 eV. Within 1.5 eV of the Fermi level it is lowest (0.15) at +0.50 eV."]}, "run_times": {"this_property": ["Our DFT code, r²SCAN single point with density of states (18 atoms, 160 k-points, 931-point k-mesh for the density of states, spin-polarised): 2.2 min on 16 vCPUs (AMD EPYC)."]}}